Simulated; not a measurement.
{"fragment": "CHCHC", "formula": "C3H2", "face": "Pt(111)", "about": "Part of a network of reactions for the thermal atomic layer deposition of Pt on itself. The slab was cut from the crystal at rev-vdW-DF2's lattice (a = 3.954 Å), and is 6.8 Å thick, with its lowest 50% of atoms held. In rev-vdW-DF2's tests of this slab with Cl, CO and an adatom, a finer k-mesh than the energies' moved an energy of adsorption by up to 0.02 eV (1.5%), a wider cell (where the site was the same) by 0.03 eV (1.7%), and more held layers by 0.04 eV (2.7%), where the percentages are of those energies' mean size.", "method": "Plane-wave PAW DFT. rev-vdW-DF2 made the structures and vibrations, from starts that learned potentials proposed, and r²SCAN+rVV10, optB88-vdW and RPBE are single points on those structures. optB88-vdW is close kin to rev-vdW-DF2, so their agreement shows little, and RPBE has no dispersion, so it binds large fragments too weakly. A star marks what is adsorbed. Each fragment is alone in its cell on a clean face, where a film that grows is crowded and rough. Energies are electronic, with no zero-point energy unless they say so. The slab is Pt76, with its lowest 38 atoms held, in a cell of 1.29 nm² by 22.5 Å, with a dipole correction. Its k-mesh is 2×2 shifted for structures and 3×3 shifted for energies, which are extrapolated from a Gaussian smearing of 0.2 eV. Each energy had a search for lower electronic states. rev-vdW-DF2's also tested for a magnet, and the other methods have spin only where it found one. Free molecules and solids were relaxed in rev-vdW-DF2 too, in cells and meshes of their own, and each method has one cutoff for them and the slab. Atoms count as bonded within 1.22 times the sum of their covalent radii plus 0.1 Å, and hollows of different stacking aren't told apart. Wavenumbers are with the slab held still, so by the reduced mass the stretch of a bond to one of its atoms is too low, by up to about half where that atom is much the lighter.", "search": "The learned potential PET-MAD relaxed 112 starts, which were made by docking it at random sites. It then tried 64 changes to the lowest. Another learned potential relaxed 144 more starts. DFT relaxed 4 of the proposed structures.", "known_errors": ["Against 9 binding energies of H, O and small molecules on Ru, Rh and Ir, derived from measurements, the mean absolute error was 0.33 eV (29% of the mean size) in rev-vdW-DF2, 0.49 (43%) in r²SCAN+rVV10, 0.33 (29%) in optB88-vdW and 0.29 (25%) in RPBE. In rev-vdW-DF2, all of them were too strong. RPBE's error is mostly that of NH₃ and two alkanes, which it binds too weakly or not at all. In rev-vdW-DF2, 7 differences between them of over 0.2 eV (0.61 on average) were 25% off, and 100% had the right sign. So rev-vdW-DF2 missed our pass mark (0.2 eV and 25%, with differences under 50% off and 85% right in sign). Trends between faces are barely tested. No measured case had a halogen, a precursor or a large ligand, or was on Mo or a compound.", "A random 75 early fragments were searched again, about three times as hard and from another seed. In rev-vdW-DF2 that found a state over 0.1 eV lower (3% of a mean formation energy) in 6 of them, by at most 0.8 eV. The larger ones among them had had about 50 to 65 starts on PET-MAD, where later ones have 112."], "first_starts_that_became_something_else_on_PET-MAD": {"cyclo[CCHCH]*": 2, "CHCCH*": 2}, "formation_energy_eV": {"reaction": "3 CH4(g) → CHCHC* + 5 H2(g)", "rev-vdW-DF2": 3.4, "r²SCAN+rVV10": 3.48, "optB88-vdW": 3.55, "RPBE": 4.58, "range": "1.18 eV, 31% of their mean size (0.15 eV without RPBE)", "signs": "agree"}, "in_rev-vdW-DF2": {"bonded": "C to 3 Pt; C to 1 Pt; C to 2 Pt", "bonds_to_the_slab_Å": {"C1–Pt(s)": [1.96, 1.96, 2.17], "C2–Pt(s)": [2.22], "C4–Pt(s)": [2.01, 2.27]}, "own_bonds_Å": {"C1–C2": 1.43, "C2–H3": 1.09, "C2–C4": 1.43, "C4–H5": 1.1}, "bader_charge_e": -0.22, "bader_charges_e": {"C1": -0.23, "C2": -0.03, "H3": 0.09, "C4": -0.13, "H5": 0.08}, "work_function_eV": {"clean": 5.95, "with_it": 5.41}, "d_band_centre_of_the_bonded_atoms_when_clean_eV": -2.18, "largest_move_of_a_slab_atom_Å": 0.27, "wavenumbers_cm-1": "220 266 354 389 457 544 701 787 887 1048 1132 1197 1310 3016 3048", "poses_and_their_eV_above_it_on_the_structures_mesh": [["C to 3 Pt; C to 1 Pt; C to 2 Pt", 0.0], ["C to 3 Pt; C to 1 Pt; C to 2 Pt", 0.19], ["C to 3 Pt; C to 1 Pt; C to 2 Pt", 0.21]], "structure_Å": "C1 0.00 0.00 1.08; C2 -0.87 0.60 2.04; H3 -0.49 1.13 2.93; C4 -2.26 0.63 1.71; H5 -2.92 1.17 2.39; Pt(s) -0.60 -1.53 0.01; Pt(s) -1.04 1.63 0.09; Pt(s) 1.72 0.29 0.18; Pt(s) -3.14 -0.31 0.17"}, "run_times": ["a search for a fragment's poses with the learned potential PET-MAD (81 atoms): 451 s on 16 vCPUs (AMD EPYC).", "relaxations with a learned potential, and not DFT (81 atoms): 15 s on one shared H100.", "rev-vdW-DF2 relaxation of a slab, 5 runs (76 to 81 atoms): 85 to 354 s each on 16 vCPUs (AMD EPYC, Intel Xeon).", "rev-vdW-DF2 single point on a slab, with a search for lower electronic states, 3 runs (76 to 81 atoms): 46 to 1,694 s each on 16 vCPUs (AMD EPYC, Intel Xeon).", "r²SCAN+rVV10 single point on a slab, with a search for lower electronic states, 2 runs (76 to 81 atoms): 200 to 208 s each on 16 vCPUs (AMD EPYC).", "optB88-vdW single point on a slab, with a search for lower electronic states, 2 runs (76 to 81 atoms): 71 to 234 s each on 16 vCPUs (AMD EPYC, Intel Xeon).", "RPBE single point on a slab, with a search for lower electronic states, 2 runs (76 to 81 atoms): 66 to 78 s each on 16 vCPUs (AMD EPYC).", "rev-vdW-DF2 force constants of an adsorbate by finite differences in the DFT code (81 atoms): 665 s on 16 vCPUs (AMD EPYC)."]}